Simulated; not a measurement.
{"formula": "YMg2Ag3", "space_group": "P4/mmm", "property": "relaxed structure and formation energy", "method": {"name": "r²SCAN", "program": "dft", "known_error": "On alloys and other crystals with few anions or none in our tests, it missed measured formation enthalpies by 0.05 eV per atom and volumes by 1.5% on average. Its competing phases and elements may have used any of our builds. Put on one zero, their energies agreed within 0.13 meV per atom in nine of ten, but about one magnetic run in fifty ended in another state."}, "notes": ["A learned potential took the relaxation's first steps, and DFT finished it. No distortion of lower symmetry was looked for, except any that an order of spins or orbitals brings, so the crystal may be unstable against one.", "The hull is built from a list of measured and predicted phases of these elements, in the same method. Most of those were relaxed by a learned potential and then loosely by DFT, which in a few left the potential's cell as it was.", "In our tests the cohesive energies of 22 transition metals missed by 0.4 eV per atom on average, and a compound carries its elements' errors in proportion.", "The states at the Fermi level are averaged over about 0.1 eV.", "A label such as Ag1 counts that element's sites, in the structure's order.", "The formation energy is relative to hcp Y (ferromagnetic in r²SCAN, unlike the real metal; the moments lower that metal by about 40 meV per Y atom), hcp Mg and fcc Ag.", "Our list of phases has no other structure of this formula, so none was compared."], "values": {"formation_energy_eV_per_atom": -0.227, "energy_above_hull_meV_per_atom": 39, "cohesive_energy_eV_per_atom": 2.92, "band_gap_eV": 0.0, "states_at_fermi_level_per_eV_per_atom": 0.42, "unenhanced_sommerfeld_coefficient_mJ_per_K2_per_mol_of_atoms": 1.0, "density_g_per_cm3": 6.38, "volume_Å3_per_atom": 20.0, "magnetic_order": "none", "dimensions_of_bonding": 3, "is_polar": false, "nearest_neighbours_Å": {"Mg–Ag": 2.87, "Y–Ag": 3.14}, "neighbours": {"Y": "8 Ag at 3.14 Å and 4 Y at 3.40 Å", "Mg": "8 Ag (4 at 2.87 and 4 at 2.90 Å) and 1 Mg at 3.25 Å", "Ag1": "8 Mg at 2.90 Å and 6 Ag (2 at 3.19 and 4 at 3.40 Å)", "Ag2": "4 Mg at 2.87 Å, 4 Y at 3.14 Å and 5 Ag (1 at 3.19 and 4 at 3.40 Å)"}, "shortest_distances_of_other_pairs_Å": {"Y–Mg": 3.58}, "lowest_mixture_of_other_formulas": [{"formula": "YMgAg2", "space_group": "Fm-3m", "share_of_atoms": 0.667, "formation_energy_eV_per_atom": -0.294, "structure_is_from": "the Materials Project"}, {"formula": "MgAg", "space_group": "Pm-3m", "share_of_atoms": 0.333, "formation_energy_eV_per_atom": -0.211, "structure_is_from": "the Materials Project"}], "energy_above_that_mixture_meV_per_atom": 39}, "structure": {"cell": {"a": 3.396, "c": 10.407}, "sites": [["Y", "1a", 0, 0, 0], ["Mg", "2g", 0, 0, 0.344], ["Ag", "1d", 0.5, 0.5, 0.5], ["Ag", "2h", 0.5, 0.5, 0.1938]], "relaxed_in": "r²SCAN", "before_relaxation": {"source": "a calculated one from the Alexandria database", "space_group": "P4/mmm", "cell": {"a": 3.421, "c": 10.504}, "sites": [["Y", "1a", 0, 0, 0], ["Mg", "2g", 0, 0, 0.3429], ["Ag", "1d", 0.5, 0.5, 0.5], ["Ag", "2h", 0.5, 0.5, 0.1921]]}}, "notes_on_the_results": {"notes": ["No lower state came from starting with parallel or opposed spins."]}, "run_times": {"relaxation_and_ground_state": ["The learned potential PET-MAD, first guess at the structure, which DFT may not use (6 atoms): 14 s on 4 vCPUs (AMD EPYC).", "r²SCAN single point, 10 runs: from 7 s (6 atoms, 256 k-points, light settings) to 21 s (12 atoms, 128 k-points, spin-polarised, light settings) on 4 vCPUs (AMD EPYC), summing to 2.2 min.", "r²SCAN relaxation (6 atoms, 324 k-points, 5 steps): 14 s on 4 vCPUs (AMD EPYC).", "r²SCAN relaxation (6 atoms, 726 k-points, 5 steps): 8 s on 16 vCPUs (AMD EPYC).", "r²SCAN single point with band energies (6 atoms, 384 k-points, bands at 196 k-points): 12 s on 4 vCPUs (AMD EPYC).", "Together these used 14 vCPU-minutes."]}}